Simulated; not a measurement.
{"formula": "LaScGe2O7", "space_group": "C2", "property": "effective masses", "method": {"name": "r²SCAN without spin–orbit coupling or phonons, as the bare bands' conductivity masses, averaged over each edge's carriers at 300 K", "program": "The DFT code and BoltzTraP2 26.3.1", "known_error": "In our tests against HSE06 with spin–orbit coupling, r²SCAN's mean masses were 8% off for the electrons of 12 semiconductors and 13% off for the holes of nine, which were mostly too light."}, "notes": ["A carrier's mass is the harmonic mean over directions.", "The distance to the next band is the least at one k-point, among the states within 0.1 eV of the edge.", "The remaining notes are on the crystal's structure and ground state.", "The gap in r²SCAN is typically 20 to 30% too narrow, by our tests."], "structure": {"cell": {"a": 7.082, "b": 8.912, "c": 4.857, "beta": 100.08}, "sites": [["La", "2a", 0, 0, 0], ["Sc", "2a", 0, 0.5963, 0], ["Ge", "4c", 0.2228, 0.2788, 0.4229], ["O", "2b", 0, 0.2075, 0.5], ["O", "4c", 0.115, 0.7853, 0.2654], ["O", "4c", 0.1969, 0.4443, 0.228], ["O", "4c", 0.2242, 0.6298, 0.7859]], "relaxed_in": "r²SCAN", "starting_structure": "a calculated one from the Alexandria database"}, "values": {"electron_mass_mₑ": 0.52, "electron_masses_by_direction_mₑ": {"at 16° from c": 0.45, "along b": 0.56, "at 16° from the normal to the bc plane": 0.57}, "electron_density_of_states_mass_mₑ": 0.51, "effective_density_of_conduction_states_at_300_K_per_cm3": 9.2e+18, "conduction_bottom_at": "Γ", "distance_to_the_next_conduction_band_eV": 0.83, "hole_mass_mₑ": 2.4, "hole_masses_by_direction_mₑ": {"at 4° from [10−1]": 1.5, "at 26° from [101]": 3.1, "along b": 3.8}, "hole_density_of_states_mass_mₑ": 4.2, "effective_density_of_valence_states_at_300_K_per_cm3": 2.2e+20, "valence_top_at": "Γ", "distance_to_the_next_valence_band_eV": 0.17}, "ground_state": {"method": "r²SCAN", "program": "dft", "energy_above_hull_meV_per_atom": 10, "magnetic_order": "none"}, "run_times": {"this_property": ["r²SCAN single point with band energies (11 atoms, 75 k-points, bands at 113 k-points): 29 s on 4 vCPUs (AMD EPYC).", "r²SCAN single point with band energies, 4 runs (11 atoms, 75 k-points): from 11 s to 18 s (both of those: bands at 320 k-points) on 16 vCPUs (AMD EPYC), summing to 58 s.", "BoltzTraP2, band interpolation and Boltzmann transport (11 atoms, 5 bands, 594 irreducible k-points): 10 s on 4 vCPUs (Intel Xeon).", "Together these used 18 vCPU-minutes."]}}